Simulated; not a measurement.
{"series": "Wet etching by water, with 3 further water molecules: Si–Si bonds of a centre with OH in cages cut from silicon", "what_changes": "the site", "about": "These values are gathered from the members' own records, and the series may have further members that aren't given here. A pair of members is compared in the methods that have both. The methods disagree on it if two put it in opposite orders, each by more than any stated margin, and it's otherwise too close to tell if one is within that margin. Signs are counted likewise. A percentage is null where the mean size is within the margin. Agreement between methods doesn't show that they're right.", "quantities": [{"quantity": "the free-energy barrier at 25 °C, in kJ/mol, as the largest rise from the separate reactants, their complex or an intermediate", "methods_and_checks": ["Each cluster is a free molecule, whose name gives the bond that breaks after a dash, or as atoms 1 and 2 of its SMILES, and one step's rate isn't a film's etch rate. The functionals' values are def2-TZVPD single points by PySCF 2.15.1, in SMD water unless another continuum is named, on B3LYP-D4's structures, which a learned potential proposed, and with B3LYP-D4's vibrations. Any CCSD(T) is Psi4 1.11's DLPNO, with MP2's correction to the basis limit and ωB97M-V's solvation. The separate reactants are the cluster alone, and the etchant with its waters, each at 1 mol/L but for water, which is pure. Every method's barrier is along the path whose top is the lowest found by ωB97M-V, though it may start from a minimum beside that path, and every method's highest free energy is on that same path, which needn't be the lowest by the other methods. These calculations missed their check against measurements. ωB97M-V's barriers are 13 kJ/mol (17%) off on average for molecules in water, and order 49 of 53 clearly different pairs rightly, but its differences are about as far off as the measured ones are large. Against films' etch rates it's 27 kJ/mol (30%) off for Si, Ge and their compounds, and 44 (54%) too low for metals' oxides. It orders only 24 of 35 clear pairs of films rightly, and wrongly makes nitride faster than silica in dilute HF, and Ge slower than Si in H₂O₂."], "members": [{"member": "Si(OH)–Si at a corner of a ten-atom cage cut from silicon and capped with H, as on a (111) face", "note": "Associative. Its record lists a doubt.", "ωB97M-V": 102.5, "PBE0-D3(BJ)": 102.5, "r²SCAN-D4": 96.9, "LC-ωPBE-D3(BJ)": 122.5, "ωB97M-V in C-PCM": 113.6}, {"member": "Si(OH)₂–Si on an edge of a ten-atom cage cut from silicon and capped with H, as on a (100) face", "note": "Direct.", "ωB97M-V": 66.1, "PBE0-D3(BJ)": 64.2, "r²SCAN-D4": 58.5, "LC-ωPBE-D3(BJ)": 81.8, "ωB97M-V in C-PCM": 75.6}, {"member": "Si(OH)–Si across the dimer of a nine-atom cage cut from Si(100) and capped with H", "note": "Direct. Its record lists a doubt.", "ωB97M-V": 77.8, "PBE0-D3(BJ)": 71.8, "r²SCAN-D4": 66.6, "LC-ωPBE-D3(BJ)": 85.6, "ωB97M-V in C-PCM": 83.4}, {"member": "Si(OH)–Si under the dimer of a nine-atom cage cut from Si(100) and capped with H", "note": "Direct.", "ωB97M-V": 90.7, "PBE0-D3(BJ)": 90.3, "r²SCAN-D4": 87.9, "LC-ωPBE-D3(BJ)": 106.1, "ωB97M-V in C-PCM": 100.6}], "agreement": {"margin": 4.0, "all methods": {"on_each_member's_sign": {"agree": 4, "disagree": 0}, "on_each_pair's_order": {"agree": 5, "disagree": 0, "too_close_to_tell": 1}}, "PBE0-D3(BJ) against ωB97M-V": {"on_each_member's_sign": {"agree": 4, "disagree": 0}, "on_each_pair's_order": {"agree": 6, "disagree": 0}, "mean_difference": -2.07, "mean_absolute_difference_as_percent_of_the_mean_size": 2.5, "mean_absolute_difference_in_changes_between_members_as_percent_of_their_mean_size": 16.0}, "r²SCAN-D4 against ωB97M-V": {"on_each_member's_sign": {"agree": 4, "disagree": 0}, "on_each_pair's_order": {"agree": 6, "disagree": 0}, "mean_difference": -6.8, "mean_absolute_difference_as_percent_of_the_mean_size": 8.1, "mean_absolute_difference_in_changes_between_members_as_percent_of_their_mean_size": 22.3}, "LC-ωPBE-D3(BJ) against ωB97M-V": {"on_each_member's_sign": {"agree": 4, "disagree": 0}, "on_each_pair's_order": {"agree": 5, "disagree": 0, "too_close_to_tell": 1}, "mean_difference": 14.7, "mean_absolute_difference_as_percent_of_the_mean_size": 17.5, "mean_absolute_difference_in_changes_between_members_as_percent_of_their_mean_size": 30.2}, "ωB97M-V in C-PCM against ωB97M-V": {"on_each_member's_sign": {"agree": 4, "disagree": 0}, "on_each_pair's_order": {"agree": 6, "disagree": 0}, "mean_difference": 9.02, "mean_absolute_difference_as_percent_of_the_mean_size": 10.7, "mean_absolute_difference_in_changes_between_members_as_percent_of_their_mean_size": 13.8}}}, {"quantity": "the path's highest free energy above the separate reactants at 25 °C, in kJ/mol", "methods_and_checks": ["Each cluster is a free molecule, whose name gives the bond that breaks after a dash, or as atoms 1 and 2 of its SMILES, and one step's rate isn't a film's etch rate. The functionals' values are def2-TZVPD single points by PySCF 2.15.1, in SMD water unless another continuum is named, on B3LYP-D4's structures, which a learned potential proposed, and with B3LYP-D4's vibrations. Any CCSD(T) is Psi4 1.11's DLPNO, with MP2's correction to the basis limit and ωB97M-V's solvation. The separate reactants are the cluster alone, and the etchant with its waters, each at 1 mol/L but for water, which is pure. Every method's barrier is along the path whose top is the lowest found by ωB97M-V, though it may start from a minimum beside that path, and every method's highest free energy is on that same path, which needn't be the lowest by the other methods. These calculations missed their check against measurements. ωB97M-V's barriers are 13 kJ/mol (17%) off on average for molecules in water, and order 49 of 53 clearly different pairs rightly, but its differences are about as far off as the measured ones are large. Against films' etch rates it's 27 kJ/mol (30%) off for Si, Ge and their compounds, and 44 (54%) too low for metals' oxides. It orders only 24 of 35 clear pairs of films rightly, and wrongly makes nitride faster than silica in dilute HF, and Ge slower than Si in H₂O₂."], "members": [{"member": "Si(OH)–Si at a corner of a ten-atom cage cut from silicon and capped with H, as on a (111) face", "ωB97M-V": 102.5, "PBE0-D3(BJ)": 102.5, "r²SCAN-D4": 96.9, "LC-ωPBE-D3(BJ)": 122.5, "ωB97M-V in C-PCM": 113.6}, {"member": "Si(OH)₂–Si on an edge of a ten-atom cage cut from silicon and capped with H, as on a (100) face", "ωB97M-V": 66.1, "PBE0-D3(BJ)": 64.2, "r²SCAN-D4": 58.5, "LC-ωPBE-D3(BJ)": 81.8, "ωB97M-V in C-PCM": 75.6}, {"member": "Si(OH)–Si across the dimer of a nine-atom cage cut from Si(100) and capped with H", "ωB97M-V": 77.8, "PBE0-D3(BJ)": 71.8, "r²SCAN-D4": 66.6, "LC-ωPBE-D3(BJ)": 85.6, "ωB97M-V in C-PCM": 83.4}, {"member": "Si(OH)–Si under the dimer of a nine-atom cage cut from Si(100) and capped with H", "ωB97M-V": 90.7, "PBE0-D3(BJ)": 90.3, "r²SCAN-D4": 87.9, "LC-ωPBE-D3(BJ)": 106.1, "ωB97M-V in C-PCM": 100.6}], "agreement": {"margin": 4.0, "all methods": {"on_each_member's_sign": {"agree": 4, "disagree": 0}, "on_each_pair's_order": {"agree": 5, "disagree": 0, "too_close_to_tell": 1}}, "PBE0-D3(BJ) against ωB97M-V": {"on_each_member's_sign": {"agree": 4, "disagree": 0}, "on_each_pair's_order": {"agree": 6, "disagree": 0}, "mean_difference": -2.07, "mean_absolute_difference_as_percent_of_the_mean_size": 2.5, "mean_absolute_difference_in_changes_between_members_as_percent_of_their_mean_size": 16.0}, "r²SCAN-D4 against ωB97M-V": {"on_each_member's_sign": {"agree": 4, "disagree": 0}, "on_each_pair's_order": {"agree": 6, "disagree": 0}, "mean_difference": -6.8, "mean_absolute_difference_as_percent_of_the_mean_size": 8.1, "mean_absolute_difference_in_changes_between_members_as_percent_of_their_mean_size": 22.3}, "LC-ωPBE-D3(BJ) against ωB97M-V": {"on_each_member's_sign": {"agree": 4, "disagree": 0}, "on_each_pair's_order": {"agree": 5, "disagree": 0, "too_close_to_tell": 1}, "mean_difference": 14.7, "mean_absolute_difference_as_percent_of_the_mean_size": 17.5, "mean_absolute_difference_in_changes_between_members_as_percent_of_their_mean_size": 30.2}, "ωB97M-V in C-PCM against ωB97M-V": {"on_each_member's_sign": {"agree": 4, "disagree": 0}, "on_each_pair's_order": {"agree": 6, "disagree": 0}, "mean_difference": 9.02, "mean_absolute_difference_as_percent_of_the_mean_size": 10.7, "mean_absolute_difference_in_changes_between_members_as_percent_of_their_mean_size": 13.8}}}, {"quantity": "the free energy of the whole reaction with the neutral reagent, between separate molecules with no explicit water at 25 °C, in kJ/mol", "methods_and_checks": ["Each cluster is a free molecule, whose name gives the bond that breaks after a dash, or as atoms 1 and 2 of its SMILES, and one step's rate isn't a film's etch rate. The functionals' values are def2-TZVPD single points by PySCF 2.15.1, in SMD water unless another continuum is named, on B3LYP-D4's structures, which a learned potential proposed, and with B3LYP-D4's vibrations. Any CCSD(T) is Psi4 1.11's DLPNO, with MP2's correction to the basis limit and ωB97M-V's solvation. The separate reactants are the cluster alone, and the etchant with its waters, each at 1 mol/L but for water, which is pure.", "Against eight measured equilibria, ωB97M-V's net reactions are 28 kJ/mol (109%) too favourable for the four in which HF replaces a borate's OH, and 6 (47%) off on average for the rest."], "members": [{"member": "Si(OH)–Si at a corner of a ten-atom cage cut from silicon and capped with H, as on a (111) face", "ωB97M-V": -58.8, "PBE0-D3(BJ)": -37.1, "r²SCAN-D4": -52.6, "LC-ωPBE-D3(BJ)": -41.7, "CCSD(T)": -49.3, "ωB97M-V in C-PCM": -61.9}, {"member": "Si(OH)₂–Si on an edge of a ten-atom cage cut from silicon and capped with H, as on a (100) face", "ωB97M-V": -79.0, "PBE0-D3(BJ)": -58.4, "r²SCAN-D4": -73.4, "LC-ωPBE-D3(BJ)": -63.9, "ωB97M-V in C-PCM": -79.3}, {"member": "Si(OH)–Si across the dimer of a nine-atom cage cut from Si(100) and capped with H", "ωB97M-V": -75.3, "PBE0-D3(BJ)": -55.6, "r²SCAN-D4": -71.1, "LC-ωPBE-D3(BJ)": -63.1, "CCSD(T)": -66.1, "ωB97M-V in C-PCM": -78.6}, {"member": "Si(OH)–Si under the dimer of a nine-atom cage cut from Si(100) and capped with H", "ωB97M-V": -75.4, "PBE0-D3(BJ)": -54.2, "r²SCAN-D4": -69.8, "LC-ωPBE-D3(BJ)": -62.3, "CCSD(T)": -65.6, "ωB97M-V in C-PCM": -79.2}], "agreement": {"margin": 4.0, "all methods": {"on_each_member's_sign": {"agree": 4, "disagree": 0}, "on_each_pair's_order": {"agree": 3, "disagree": 0, "too_close_to_tell": 3}}, "PBE0-D3(BJ) against ωB97M-V": {"on_each_member's_sign": {"agree": 4, "disagree": 0}, "on_each_pair's_order": {"agree": 3, "disagree": 0, "too_close_to_tell": 3}, "mean_difference": 20.8, "mean_absolute_difference_as_percent_of_the_mean_size": 28.8, "mean_absolute_difference_in_changes_between_members_as_percent_of_their_mean_size": 10.9}, "r²SCAN-D4 against ωB97M-V": {"on_each_member's_sign": {"agree": 4, "disagree": 0}, "on_each_pair's_order": {"agree": 3, "disagree": 0, "too_close_to_tell": 3}, "mean_difference": 5.4, "mean_absolute_difference_as_percent_of_the_mean_size": 7.5, "mean_absolute_difference_in_changes_between_members_as_percent_of_their_mean_size": 9.9}, "LC-ωPBE-D3(BJ) against ωB97M-V": {"on_each_member's_sign": {"agree": 4, "disagree": 0}, "on_each_pair's_order": {"agree": 3, "disagree": 0, "too_close_to_tell": 3}, "mean_difference": 14.4, "mean_absolute_difference_as_percent_of_the_mean_size": 19.9, "mean_absolute_difference_in_changes_between_members_as_percent_of_their_mean_size": 27.5}, "ωB97M-V in C-PCM against ωB97M-V": {"on_each_member's_sign": {"agree": 4, "disagree": 0}, "on_each_pair's_order": {"agree": 3, "disagree": 0, "too_close_to_tell": 3}, "mean_difference": -2.62, "mean_absolute_difference_as_percent_of_the_mean_size": 3.6, "mean_absolute_difference_in_changes_between_members_as_percent_of_their_mean_size": 17.6}, "CCSD(T) against ωB97M-V": {"on_each_member's_sign": {"agree": 3, "disagree": 0}, "on_each_pair's_order": {"agree": 2, "disagree": 0, "too_close_to_tell": 1}, "mean_difference": 9.5, "mean_absolute_difference_as_percent_of_the_mean_size": 13.6, "mean_absolute_difference_in_changes_between_members_as_percent_of_their_mean_size": 3.6}}}]}